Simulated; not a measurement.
{"subject": "In₂O₃ with Hf on 6.25% of the In sites (1.9×10²¹ cm⁻³)", "series": ["Dopants on 6.25% of the In sites of In₂O₃ (1.9×10²¹ cm⁻³)", "Hf on In in In₂O₃"], "host": {"name": "In₂O₃", "space_group": "Ia-3", "conventional_vectors_ang": {"a": [0.0, 0.0, -10.157], "b": [0.0, 10.157, 0.0], "c": [10.157, 0.0, 0.0]}, "about": "Its lattice was relaxed beforehand in our DFT code, with r²SCAN.", "conduction_edge_at": "Γ", "valence_edge_at": "0.19 of the way from Γ to H"}, "cell": {"about": "One neutral dopant in a periodic cell with the undoped lattice, so the dopants form an ordered array, all of them substitutional, with no pairs, clusters or compensating defects. It doesn't show whether so much can be dissolved, or how much of it would be active in a real sample. In particular, one neutral dopant can't form a negative DX centre by taking another's electron.", "formula": "In15O24Hf", "nearest_dopants_apart_ang": 8.8, "vectors_ang": [[-5.078, 5.078, 5.078], [5.078, -5.078, 5.078], [5.078, 5.078, -5.078]]}, "structure": {"method": "r²SCAN in VASP 6.6.1 (our patched build), on a k-mesh of 3×3×3, through Γ, with our own optimiser. PBEsol first relaxed 12 starts with no symmetry in a cell of 80 atoms: the dopant on each of the 2 distinct sites, and on the best one or two, with its neighbours moved out or in, with a bond broken in either of two ways, and shaken. r²SCAN then relaxed the lowest few there, each with the symmetry that it nearly had, and the best once more with no symmetry and a bond stretched. The lowest, and up to three others that might be lower at this concentration, were then relaxed in this cell. A form with less symmetry is taken only if it's lower by about 0.03 eV. In r²SCAN, a dopant whose valence differs from the replaced atom's began with a moment, and unless one is given lost it, or was lower without it. A hybrid's own relaxation, which wasn't run, might trap a carrier that this leaves free.", "site": "In 24d, beside 6 O", "point_group": "2", "keeps_the_site's_symmetry": true, "dopant's_move_ang": 0.0, "bonds_ang": ["O 2.049", "O 2.049", "O 2.070", "O 2.070", "O 2.174", "O 2.174"], "the_replaced_atom's_bonds_ang": ["O 2.135", "O 2.135", "O 2.205", "O 2.205", "O 2.228", "O 2.228"], "atoms_near_the_dopant_ang": ["Hf 0.000 0.000 0.000", "O -1.501 -0.912 -1.055", "O -1.501 0.912 1.055", "O 0.690 1.267 -1.485", "O 0.690 -1.267 1.485", "O 1.191 -1.397 -1.165", "O 1.191 1.397 1.165", "In 2.208 0.011 2.545", "In 2.208 -0.011 -2.545", "In -0.332 2.210 2.555", "In -0.332 -2.210 -2.555", "In 2.215 2.552 -0.321", "In 2.215 -2.552 0.321", "O 3.509 0.971 -1.113", "O 3.509 -0.971 1.113", "In -2.881 0.018 -2.538", "In -2.881 -0.018 2.538", "In -0.351 2.873 -2.530", "In -0.351 -2.873 2.530", "In -2.885 2.540 0.330", "In -2.885 -2.540 -0.330", "O -1.446 1.339 -3.519", "O -1.446 -1.339 3.519", "O 0.862 -0.968 -3.948", "O 0.862 0.968 3.948"], "other_forms": [{"energy_over_it_eV": 0.16, "site": "In 8b, beside 6 O", "point_group": "-3", "keeps_the_site's_symmetry": true, "dopant's_move_ang": 0.0, "bonds_ang": ["O 2.091", "O 2.091", "O 2.091", "O 2.091", "O 2.091", "O 2.091"]}], "notes": ["Another site or form lies close, and the other methods might prefer it."]}, "lattice_strain": {"method": "r²SCAN in VASP 6.6.1 (our patched build): the doped cell's stress, less the undoped cell's and corrected for the plane waves' cutoff and the forces left on its atoms, over the host's stiffness. This is the strain that would free the cell, to first order, averaged over the dopant's orientations. It includes the free carriers' own effect. The bands below are at the undoped lattice, and the gap's further change is the undoped host's under this strain, in r²SCAN.", "known_error": "Against measured lattices, for 17 dopants in Si, Ge, diamond, GaAs, GaSb and two oxides, the median error in the strain over the dopants' density was 0.25 Å³, or 9%, with every sign right, which passed our check. In those oxides, Nb's in SrTiO₃ was 1% too large, and Sn's in In₂O₃ 37% too small. It has no layered host.", "mean_linear_strain_percent": 0.198, "linear_strain_over_the_dopants'_density_ang3": 1.04, "gap's_further_change_eV": -0.034}, "bands": {"method": "Each method is a self-consistent run in VASP 6.6.1 (our patched build) on the structure above, with a Gaussian smearing of 0.08 eV and no spin–orbit coupling. Our own script unfolds its orbitals by projecting them on the host's Bloch states. A doped cell's band edge is where most of the weight of the host's edge state has gone, so the dopant's own states may lie in the gap beyond it. Where the dopant splits degenerate states, an edge or valley is the mean of those that fold onto one k-point of the cell. Changes are from the same cell with no dopant, and an edge's own shift is against the mean potential at the cores of the host's atoms beyond the dopant's neighbours. A share on an atom is that of the weight within all the atoms' spheres. Carriers count as free where over half of their orbital (or 35%, if that gives a whole number of them) lies on the host's few states nearest the edge, or nearly all on its nearest dozen, and the edge itself holds some. Two filled orbitals that share one such state evenly count as one. The plane waves reach 430 eV, with the PAW files Hf_pv, In_d_GW and O_GW. The undoped host's Fermi surface for that many carriers comes from fine k-meshes of its primitive cell, in the same method, at 0 K, and gives the rigid bands' values. The unfolded band's shift and slope at one pair of k-points then give the values with the dopant, and those with the same carriers in a uniform background in its place. Those points lie away from the array's Bragg planes, on HSE06's surface for the nearest of 0.5, 1, 2 or 3 carriers in the cell. An ordered array also slows an orbital just by mixing in the host's states that it folds nearby, as a random alloy wouldn't. So the slope is divided by that which the same mixture of up to 14 of the nearest would have in the rigid bands. The Fermi level and the edges keep the array's repulsion between those states, except among nearly level ones, whose mean is taken. The optical mass is ne²/ε₀ωp², with ωp unscreened, so a measured plasma edge lies lower by about √ε∞. It has no enhancement by phonons. None of these functionals has the carriers' dynamical screening, which narrows a real doped crystal's gap, and only the hybrid has part of their exchange. The absorption edge is the lowest vertical transition that the carriers don't block, whether or not it's allowed, with no excitons or band tails. The band that holds no carriers is taken to shift as its edge does.", "known_error": "The masses missed our check against measured plasma energies: for 10 pairs of host and dopant, HSE06's median error was 32%, and the meta-GGAs' 19 to 34%. In HSE06, Mo in In₂O₃ got no mass, and counts as a miss. P in Ge was within 1%, Sn in In₂O₃ about 10% too light, C in GaAs 45% too heavy, and Nb in SrTiO₃ 65% too light. Two labs' masses for Al in ZnO themselves differ by a factor of 1.8. The rise of the absorption edge, or of the Fermi level over the valence edge, missed our check: for 10 donors in oxides and GaN, HSE06's was always above the measured one, by a median of 0.24 eV, or 82%, and the meta-GGAs' by 0.23 to 0.29 eV. It had the right order in 39 of the 41 pairs of one lab's samples that differ by over 0.05 eV. The gap's narrowing by carriers missed our check: for Si in β-Ga₂O₃ and Zn in GaAs, HSE06 gave only about 12% of that inferred from measurements, and the meta-GGAs about 5%. In our tests on F in ZnO and Al in Si, a cutoff of 620 eV with finer grids moved the meta-GGAs' change of gap, Fermi level and mass by at most 1%. For Al in 54 atoms of Si, a finer k-mesh moved HSE06's by 3%, 1% and under 1%. The array's shape matters. For 147 dopants in two shapes of cell, scaled to one concentration, r²SCAN's change of gap differed by a median of 0.012 eV (28% of it), and for one in ten by over 0.04 eV, or more than its own size. Between two shapes of cell, for 120 donors and acceptors in r²SCAN, the dopant's effect on the Fermi level differed by a median of 0.006 eV (2% of its depth), and for one in ten by over 0.04 eV (9%). Its effect on the mass differed by under 4% of the mass for nine in ten. ", "HSE06, a screened hybrid": {"k_mesh": "2×2×2, shifted off Γ", "spin": "It was run without spin.", "outcome": "Each dopant gives 1 free electron to the host's conduction band, or 1.9×10²¹ cm⁻³.", "undoped_gap_eV": 2.587, "gap_change_eV": 0.012, "conduction_edge": {"shift_eV": -0.086, "weight_kept_percent": 98, "on_the_dopant_percent": 1.6}, "valence_edge": {"shift_eV": -0.098, "weight_kept_percent": 90, "on_the_dopant_percent": 0.2, "split_between": [{"shift_eV": -0.152, "weight_percent": 32}, {"shift_eV": -0.064, "weight_percent": 57}]}, "free_electrons": {"with_the_dopant": {"fermi_level_above_the_conduction_edge_eV": 1.67, "fermi_level_above_the_valence_edge_eV": 4.269, "absorption_edge's_rise_eV": 1.703, "optical_mass_in_electron_masses": 0.443, "unscreened_plasma_energy_eV": 2.44}, "undoped_in_a_uniform_background": {"gap_change_eV": -0.203, "fermi_level_above_the_conduction_edge_eV": 1.774, "absorption_edge's_rise_eV": 1.592, "optical_mass_in_electron_masses": 0.427, "unscreened_plasma_energy_eV": 2.48}, "undoped_with_rigid_bands": {"fermi_level_above_the_conduction_edge_eV": 1.708, "absorption_edge's_rise_eV": 1.73, "optical_mass_in_electron_masses": 0.44, "unscreened_plasma_energy_eV": 2.45, "states_at_the_fermi_level_per_eV_cm3": 2.3e+21}}, "band_at_the_fermi_surface": {"slope_over_the_undoped_band's": 0.99, "with_only_the_seven_nearest_put_down_to_the_array": 0.99, "with_the_array's_own_slowing": 0.97, "weight_kept_percent": 96, "on_the_dopant_percent": 1.8, "mostly_in_its_shell": "d", "on_the_replaced_atom_when_undoped_percent": 3.2}}, "r²SCAN, a meta-GGA": {"k_mesh": "5×5×5, through Γ", "spin": "It was run without spin.", "outcome": "Each dopant gives 1 free electron to the host's conduction band, or 1.9×10²¹ cm⁻³.", "undoped_gap_eV": 1.647, "gap_change_eV": 0.174, "conduction_edge": {"shift_eV": 0.076, "weight_kept_percent": 98, "on_the_dopant_percent": 1.5}, "valence_edge": {"shift_eV": -0.098, "weight_kept_percent": 90, "on_the_dopant_percent": 0.2, "split_between": [{"shift_eV": -0.148, "weight_percent": 33}, {"shift_eV": -0.065, "weight_percent": 56}]}, "free_electrons": {"with_the_dopant": {"fermi_level_above_the_conduction_edge_eV": 1.593, "fermi_level_above_the_valence_edge_eV": 3.415, "absorption_edge's_rise_eV": 1.789, "optical_mass_in_electron_masses": 0.48, "unscreened_plasma_energy_eV": 2.34}, "undoped_in_a_uniform_background": {"gap_change_eV": -0.041, "fermi_level_above_the_conduction_edge_eV": 1.702, "absorption_edge's_rise_eV": 1.682, "optical_mass_in_electron_masses": 0.462, "unscreened_plasma_energy_eV": 2.39}, "undoped_with_rigid_bands": {"fermi_level_above_the_conduction_edge_eV": 1.691, "absorption_edge's_rise_eV": 1.713, "optical_mass_in_electron_masses": 0.462, "unscreened_plasma_energy_eV": 2.39, "states_at_the_fermi_level_per_eV_cm3": 2.4e+21}, "rigid_bands'_change_with_spin_orbit_coupling": {"fermi_level's_depth_eV": -0.002, "optical_mass_percent": 0}}, "band_at_the_fermi_surface": {"slope_over_the_undoped_band's": 0.96, "with_only_the_seven_nearest_put_down_to_the_array": 0.96, "with_the_array's_own_slowing": 0.95, "weight_kept_percent": 95, "on_the_dopant_percent": 1.8, "mostly_in_its_shell": "d", "on_the_replaced_atom_when_undoped_percent": 3.4}}, "TASK, a meta-GGA made for band gaps": {"k_mesh": "5×5×5, through Γ", "spin": "It was run without spin.", "outcome": "Each dopant gives 1 free electron to the host's conduction band, or 1.9×10²¹ cm⁻³.", "undoped_gap_eV": 2.665, "gap_change_eV": 0.123, "conduction_edge": {"shift_eV": 0.016, "weight_kept_percent": 98, "on_the_dopant_percent": 1.5}, "valence_edge": {"shift_eV": -0.107, "weight_kept_percent": 90, "on_the_dopant_percent": 0.2, "split_between": [{"shift_eV": -0.157, "weight_percent": 36}, {"shift_eV": -0.07, "weight_percent": 53}]}, "free_electrons": {"with_the_dopant": {"fermi_level_above_the_conduction_edge_eV": 1.509, "fermi_level_above_the_valence_edge_eV": 4.297, "absorption_edge's_rise_eV": 1.657, "optical_mass_in_electron_masses": 0.478, "unscreened_plasma_energy_eV": 2.35}, "undoped_in_a_uniform_background": {"gap_change_eV": -0.098, "fermi_level_above_the_conduction_edge_eV": 1.611, "absorption_edge's_rise_eV": 1.538, "optical_mass_in_electron_masses": 0.458, "unscreened_plasma_energy_eV": 2.4}, "undoped_with_rigid_bands": {"fermi_level_above_the_conduction_edge_eV": 1.593, "absorption_edge's_rise_eV": 1.618, "optical_mass_in_electron_masses": 0.46, "unscreened_plasma_energy_eV": 2.39, "states_at_the_fermi_level_per_eV_cm3": 2.4e+21}}, "band_at_the_fermi_surface": {"slope_over_the_undoped_band's": 0.96, "with_only_the_seven_nearest_put_down_to_the_array": 0.96, "with_the_array's_own_slowing": 0.94, "weight_kept_percent": 95, "on_the_dopant_percent": 1.8, "mostly_in_its_shell": "d", "on_the_replaced_atom_when_undoped_percent": 3.3}}, "LAK, a meta-GGA made for gaps and bonding": {"k_mesh": "5×5×5, through Γ", "spin": "It was run without spin.", "outcome": "Each dopant gives 1 free electron to the host's conduction band, or 1.9×10²¹ cm⁻³.", "undoped_gap_eV": 1.915, "gap_change_eV": 0.184, "conduction_edge": {"shift_eV": 0.087, "weight_kept_percent": 98, "on_the_dopant_percent": 1.5}, "valence_edge": {"shift_eV": -0.097, "weight_kept_percent": 90, "on_the_dopant_percent": 0.2, "split_between": [{"shift_eV": -0.146, "weight_percent": 35}, {"shift_eV": -0.062, "weight_percent": 54}]}, "free_electrons": {"with_the_dopant": {"fermi_level_above_the_conduction_edge_eV": 1.561, "fermi_level_above_the_valence_edge_eV": 3.661, "absorption_edge's_rise_eV": 1.765, "optical_mass_in_electron_masses": 0.479, "unscreened_plasma_energy_eV": 2.34}, "undoped_in_a_uniform_background": {"gap_change_eV": -0.014, "fermi_level_above_the_conduction_edge_eV": 1.66, "absorption_edge's_rise_eV": 1.665, "optical_mass_in_electron_masses": 0.461, "unscreened_plasma_energy_eV": 2.39}, "undoped_with_rigid_bands": {"fermi_level_above_the_conduction_edge_eV": 1.654, "absorption_edge's_rise_eV": 1.674, "optical_mass_in_electron_masses": 0.462, "unscreened_plasma_energy_eV": 2.39, "states_at_the_fermi_level_per_eV_cm3": 2.4e+21}}, "band_at_the_fermi_surface": {"slope_over_the_undoped_band's": 0.96, "with_only_the_seven_nearest_put_down_to_the_array": 0.96, "with_the_array's_own_slowing": 0.95, "weight_kept_percent": 95, "on_the_dopant_percent": 1.9, "mostly_in_its_shell": "d", "on_the_replaced_atom_when_undoped_percent": 3.4}}, "agreement": "The methods agree on the number of free carriers. At the undoped lattice the gap widens in HSE06, r²SCAN, TASK and LAK. Against the rigid bands', the optical mass changes by no more than 8% in HSE06, r²SCAN, TASK and LAK."}, "repeat_in_a_second_code": {"method": "This case was drawn to be run in PBEsol in both VASP and Quantum ESPRESSO 7.5 (PseudoDojo's norm-conserving potentials, at 90 Ry), on the same structure and k-points. That tests the programs and potentials, and not the functional or our unfolding, since both take VASP's weights. Nor are these strains predictions, as the atoms aren't at rest in PBEsol.", "gap_change_eV": {"VASP": 0.183, "Quantum ESPRESSO": 0.183, "difference_percent": 0}, "conduction_band's_slope_over_the_undoped_one's": {"VASP": 0.961, "Quantum ESPRESSO": 0.961, "difference_percent": 0}, "linear_strain_over_the_dopants'_density_ang3": {"VASP": 0.86, "Quantum ESPRESSO": 0.8, "difference_percent": -7}}, "run_times": ["PBEsol bands of the doped cell in Quantum ESPRESSO (40 atoms): 214 s on 32 vCPUs (AMD EPYC).", "PBEsol bands of the undoped cell in Quantum ESPRESSO (40 atoms): 189 s on 32 vCPUs (Intel Xeon)."]}